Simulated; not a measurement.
{"series": "Ions by the loss of Ph from InPhX2, in the gas", "what_changes": "the ligand X", "about": "These values are gathered from the members' own records, and the series may have further members that aren't given here. A pair of members is compared in the methods that have both. The methods disagree on it if two put it in opposite orders, each by more than any stated margin, and it's otherwise too close to tell if one is within that margin. Signs are counted likewise. A percentage is null where the mean size is within the margin. Agreement between methods doesn't show that they're right.", "quantities": [{"quantity": "the threshold at 0 K of dissociative attachment, with the electron on what is lost, in eV", "methods_and_checks": ["A threshold is the least energy that an electron has to bring for the parts at rest, with no barrier or resonance calculated, and a negative one means that the step gives out energy. Single points in PySCF, in a triple-zeta basis with diffuse functions (quadruple zeta for CCSD(T)), on ωB97X-D3(BJ) structures, with a shared spin–orbit shift and, unless the value is vertical, zero-point energy. A member may never have been made. Each ion has the lowest form that any start reached. Other isomers weren't searched for, and may lie lower. Thresholds of attachment aren't checked against measurements."], "members": [{"member": "e⁻ + InH2Ph → InH2 + Ph⁻ (X = H)", "ωB97M-V": 2.09, "PBE0-D3(BJ)": 2.15, "r²SCAN-D4": 2.04, "B2GP-PLYP-D3(BJ)": 2.23, "CCSD(T)": 2.14}, {"member": "e⁻ + InMe2Ph → InMe2 + Ph⁻ (X = Me)", "ωB97M-V": 2.1, "PBE0-D3(BJ)": 2.14, "r²SCAN-D4": 2.01, "B2GP-PLYP-D3(BJ)": 2.19, "CCSD(T)": 2.15}, {"member": "e⁻ + InPhCl2 → InCl2 + Ph⁻ (X = Cl)", "ωB97M-V": 2.01, "PBE0-D3(BJ)": 2.06, "r²SCAN-D4": 1.95, "B2GP-PLYP-D3(BJ)": 2.12, "CCSD(T)": 2.07}], "agreement": {"margin": 0.05, "all methods": {"on_each_member's_sign": {"agree": 3, "disagree": 0}, "on_each_pair's_order": {"agree": 2, "disagree": 0, "too_close_to_tell": 1}}, "PBE0-D3(BJ) against ωB97M-V": {"on_each_member's_sign": {"agree": 3, "disagree": 0}, "on_each_pair's_order": {"agree": 2, "disagree": 0, "too_close_to_tell": 1}, "mean_difference": 0.05, "mean_absolute_difference_as_percent_of_the_mean_size": 2.4, "mean_absolute_difference_in_changes_between_members_as_percent_of_their_mean_size": 22.2}, "r²SCAN-D4 against ωB97M-V": {"on_each_member's_sign": {"agree": 3, "disagree": 0}, "on_each_pair's_order": {"agree": 2, "disagree": 0, "too_close_to_tell": 1}, "mean_difference": -0.0667, "mean_absolute_difference_as_percent_of_the_mean_size": 3.2, "mean_absolute_difference_in_changes_between_members_as_percent_of_their_mean_size": 44.4}, "B2GP-PLYP-D3(BJ) against ωB97M-V": {"on_each_member's_sign": {"agree": 3, "disagree": 0}, "on_each_pair's_order": {"agree": 2, "disagree": 0, "too_close_to_tell": 1}, "mean_difference": 0.113, "mean_absolute_difference_as_percent_of_the_mean_size": 5.5, "mean_absolute_difference_in_changes_between_members_as_percent_of_their_mean_size": 55.6}, "CCSD(T) against ωB97M-V": {"on_each_member's_sign": {"agree": 3, "disagree": 0}, "on_each_pair's_order": {"agree": 2, "disagree": 0, "too_close_to_tell": 1}, "mean_difference": 0.0533, "mean_absolute_difference_as_percent_of_the_mean_size": 2.6, "mean_absolute_difference_in_changes_between_members_as_percent_of_their_mean_size": 11.1}}}, {"quantity": "the threshold at 0 K of dissociative ionisation, in eV", "methods_and_checks": ["A threshold is the least energy that an electron has to bring for the parts at rest, with no barrier or resonance calculated, and a negative one means that the step gives out energy. Single points in PySCF, in a triple-zeta basis with diffuse functions (quadruple zeta for CCSD(T)), on ωB97X-D3(BJ) structures, with a shared spin–orbit shift and, unless the value is vertical, zero-point energy. A member may never have been made. Each ion has the lowest form that any start reached. Other isomers weren't searched for, and may lie lower. The check that follows covers only the members that are marked as within it. On 16 measured thresholds of dissociative ionisation (of halomethanes, three hydrides and three carbonyls), ωB97M-V is off by a mean of 0.25 eV (2.1%), which passes the limit of 3% that was set beforehand, as do its trends."], "members": [{"member": "e⁻ + InH2Ph → InH2⁺ + Ph + 2 e⁻ (X = H)", "ωB97M-V": 9.88, "PBE0-D3(BJ)": 9.77, "r²SCAN-D4": 9.69, "B2GP-PLYP-D3(BJ)": 9.93, "CCSD(T)": 9.94}, {"member": "e⁻ + InMe2Ph → InMe2⁺ + Ph + 2 e⁻ (X = Me)", "ωB97M-V": 9.04, "PBE0-D3(BJ)": 8.86, "r²SCAN-D4": 8.76, "B2GP-PLYP-D3(BJ)": 9.04, "CCSD(T)": 9.12}, {"member": "e⁻ + InPhCl2 → InCl2⁺ + Ph + 2 e⁻ (X = Cl)", "ωB97M-V": 11.23, "PBE0-D3(BJ)": 11.11, "r²SCAN-D4": 11.04, "B2GP-PLYP-D3(BJ)": 11.31, "CCSD(T)": 11.31}], "agreement": {"margin": 0.05, "all methods": {"on_each_member's_sign": {"agree": 3, "disagree": 0}, "on_each_pair's_order": {"agree": 3, "disagree": 0}}, "PBE0-D3(BJ) against ωB97M-V": {"on_each_member's_sign": {"agree": 3, "disagree": 0}, "on_each_pair's_order": {"agree": 3, "disagree": 0}, "mean_difference": -0.137, "mean_absolute_difference_as_percent_of_the_mean_size": 1.4, "mean_absolute_difference_in_changes_between_members_as_percent_of_their_mean_size": 3.2}, "r²SCAN-D4 against ωB97M-V": {"on_each_member's_sign": {"agree": 3, "disagree": 0}, "on_each_pair's_order": {"agree": 3, "disagree": 0}, "mean_difference": -0.22, "mean_absolute_difference_as_percent_of_the_mean_size": 2.2, "mean_absolute_difference_in_changes_between_members_as_percent_of_their_mean_size": 4.1}, "B2GP-PLYP-D3(BJ) against ωB97M-V": {"on_each_member's_sign": {"agree": 3, "disagree": 0}, "on_each_pair's_order": {"agree": 3, "disagree": 0}, "mean_difference": 0.0433, "mean_absolute_difference_as_percent_of_the_mean_size": 0.4, "mean_absolute_difference_in_changes_between_members_as_percent_of_their_mean_size": 3.7}, "CCSD(T) against ωB97M-V": {"on_each_member's_sign": {"agree": 3, "disagree": 0}, "on_each_pair's_order": {"agree": 3, "disagree": 0}, "mean_difference": 0.0733, "mean_absolute_difference_as_percent_of_the_mean_size": 0.7, "mean_absolute_difference_in_changes_between_members_as_percent_of_their_mean_size": 0.9}}}, {"quantity": "the threshold at 0 K of dissociative attachment, with the electron on what remains, in eV", "methods_and_checks": ["A threshold is the least energy that an electron has to bring for the parts at rest, with no barrier or resonance calculated, and a negative one means that the step gives out energy. Single points in PySCF, in a triple-zeta basis with diffuse functions (quadruple zeta for CCSD(T)), on ωB97X-D3(BJ) structures, with a shared spin–orbit shift and, unless the value is vertical, zero-point energy. A member may never have been made. Each ion has the lowest form that any start reached. Other isomers weren't searched for, and may lie lower. Thresholds of attachment aren't checked against measurements."], "members": [{"member": "e⁻ + InH2Ph → InH2⁻ + Ph (X = H)", "ωB97M-V": 1.86, "PBE0-D3(BJ)": 1.75, "r²SCAN-D4": 1.58, "B2GP-PLYP-D3(BJ)": 1.96, "CCSD(T)": 1.85}, {"member": "e⁻ + InMe2Ph → InMe2⁻ + Ph (X = Me)", "ωB97M-V": 1.99, "PBE0-D3(BJ)": 1.9, "r²SCAN-D4": 1.7, "B2GP-PLYP-D3(BJ)": 2.02, "CCSD(T)": 1.95}, {"member": "e⁻ + InPhCl2 → InCl2⁻ + Ph (X = Cl)", "ωB97M-V": -0.17, "PBE0-D3(BJ)": -0.24, "r²SCAN-D4": -0.4, "B2GP-PLYP-D3(BJ)": -0.16, "CCSD(T)": -0.17}], "agreement": {"margin": 0.05, "all methods": {"on_each_member's_sign": {"agree": 3, "disagree": 0}, "on_each_pair's_order": {"agree": 3, "disagree": 0}}, "PBE0-D3(BJ) against ωB97M-V": {"on_each_member's_sign": {"agree": 3, "disagree": 0}, "on_each_pair's_order": {"agree": 3, "disagree": 0}, "mean_difference": -0.09, "mean_absolute_difference_as_percent_of_the_mean_size": 6.7, "mean_absolute_difference_in_changes_between_members_as_percent_of_their_mean_size": 1.9}, "r²SCAN-D4 against ωB97M-V": {"on_each_member's_sign": {"agree": 3, "disagree": 0}, "on_each_pair's_order": {"agree": 3, "disagree": 0}, "mean_difference": -0.267, "mean_absolute_difference_as_percent_of_the_mean_size": 19.9, "mean_absolute_difference_in_changes_between_members_as_percent_of_their_mean_size": 2.8}, "B2GP-PLYP-D3(BJ) against ωB97M-V": {"on_each_member's_sign": {"agree": 3, "disagree": 0}, "on_each_pair's_order": {"agree": 3, "disagree": 0}, "mean_difference": 0.0467, "mean_absolute_difference_as_percent_of_the_mean_size": 3.5, "mean_absolute_difference_in_changes_between_members_as_percent_of_their_mean_size": 4.2}, "CCSD(T) against ωB97M-V": {"on_each_member's_sign": {"agree": 3, "disagree": 0}, "on_each_pair's_order": {"agree": 3, "disagree": 0}, "mean_difference": -0.0167, "mean_absolute_difference_as_percent_of_the_mean_size": 1.2, "mean_absolute_difference_in_changes_between_members_as_percent_of_their_mean_size": 1.9}}}]}